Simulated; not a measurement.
{"film": "amorphous In–Ga–Zn oxide (In:Ga:Zn = 1:3:6)", "defect": "one H in an oxygen vacancy", "method": "Plane-wave PAW DFT in our DFT code, at the one k-point (¼, ¼, ¼) and at the film's own fixed lattice. r²SCAN found the structures, with the middle of a smooth cutoff at 330 eV in the searches and then at 540 eV. HSE06, DD-PBE0 and HISS are single points at those structures, at 510 eV. DD-PBE0 has 1/ε∞ = 0.288 of exact exchange, by the film's calculated ε∞, and HISS is a double range-separated hybrid. An even number of electrons was relaxed without spin, and then tested for a lower magnetic state in r²SCAN, but in the hybrids only at saddles with a narrow gap. \"HSE06, relaxed\" is no single point, but has each structure converged again in HSE06. At each charge DFT relaxed starting structures about the site, and for a full shell that stayed there a learned potential proposed more. The lowest form at the site was taken, which needn't be the lowest in the cell. Where hops were searched, it then settled, step by step, into any lower minimum that it reaches with its electrons kept, either over less than 0.2 eV or, if that minimum is no hop away, by a way no higher than its lowest hop. Values are for the settled form unless they say otherwise. Only forms with the H on metal were searched, and a hydroxyl beside trapped electrons may lie lower. Further electrons count as the defect's if a metal within 4.2 Å of the H has a good share of them, so their trap may be a new bond beside it. Some starts at −1 moved metals or an O by 1 to 3 Å to make room for one, and how fast such a form arises is unknown. The learned potential followed up only the first round of those starts, and only where that gave a new or lower form. A formation energy has the Fermi level at the conduction edge, counts O from ½O₂ and H from ½H₂ at rest, and has Kumagai and Oba's correction for a charge's images. A level (q/q′) is the Fermi level at which those charges tie. Levels are counted from the same method's conduction edge in the perfect cell, with its atoms at rest, so a negative one is in the gap and a positive one in the band. A hop moves an O or H by over 1.5 Å to another site, or changes what an H is bonded to. It keeps any trapped electrons at every minimum and saddle on its way, and in r²SCAN has a barrier back of at least 0.15 eV. Its barrier is r²SCAN's highest saddle over the start, with no zero-point energy or correction for images. Where it has several, those within 0.1 eV of that one were tested too, and some lower ones, as where its prefactor is large. Its rate adds the waiting time over any of them that lengthens the wait by a quarter or more in some method. An untested one may still be the slowest. A rate is along that one way, and counts no time in any minimum but the start. A hop's end may fall further. A single hop may be undone, so these aren't the activation energies of diffusion. Rates are from harmonic transition-state theory with quantum modes and no thermal expansion, times Skodje and Truhlar's tunnelling factor for a parabolic barrier. A prefactor is one saddle's rate divided by exp(−barrier/kT), so it includes the zero-point energy, which the barrier leaves out. Every method's rate has r²SCAN's prefactor, in which any other mode within 15 cm⁻¹ of zero counts as 15. A site that has no such form, as one that traps nothing, has no value. A hop is a site's lowest of its sort in r²SCAN, even where the defect would sooner ionise. A site has no value where none of that sort was converged, and may have none where its search suggests a lower one, so those that have one needn't be typical. Nor has it one in a method in which the hop is shallow, with a filled level at its start or a counted saddle over the conduction edge or within 0.3 eV of it. Two sites of a cell that give the same values, as where they lead to one form, count once. Each quantity is over the sites that have it in all the methods shown, and a method that lacks over a fifth of its sites isn't shown. Sites are grouped by the metals about the vacant site, the hydroxyl's O or the hydride, and for a level about the O that was taken out.", "film's_making": "The film is modelled by 8 cubic, periodic and stoichiometric cells of 154 atoms, with no surface and no hydrogen of their own. A learned potential cooled each from a melt, at 10 K/ps from 1,900 to 700 K, at no pressure. r²SCAN relaxed the cells to zero pressure, though a cube keeps a shear stress of about 1 GPa, and aged them: it put a vacancy (neutral, and +2) or a proton at each O, or a hydride beside each metal atom, relaxed, undid that and relaxed again, and kept any form that was over 0.04 eV lower with no O–O or metal–metal bond. A wider search can still find lower ones. A sputtered or ALD film isn't made so, and its structure may differ.", "known_errors": {"levels": "At 34 sites r²SCAN's search was repeated with twice the effort and another seed. Of their 60 forms, 49 kept their energy within 0.05 eV. Seven came out lower, by up to 0.4 eV (about 30% of r²SCAN's gap), and four higher, by up to 0.75. Forms in five compositions were relaxed again in cells eight times as large, in r²SCAN at the lower cutoff and with no new search. Some bare vacancies then gave their electrons to the band, and fell by 0.4 to 1.5 eV (30% of r²SCAN's gap or more), so the small cell can hold forms that a film wouldn't. They were all three neutral ones whose filled level lay within 0.3 eV of the conduction edge, three of 13 from there to 0.7, and seven of nine at +1 within 0.6, but none of 13 deeper forms. With electrons kept at the defect, 39 levels moved by 0.05 eV (root mean square; 4% of that gap), and 81 formation energies by 0.06, but 20 others, in which more than five atoms move over 0.5 Å, by 0.18 (15%). At the same structures, 16 r²SCAN levels differed in VASP by 0.04 eV, and 40 formation energies by 0.07 (root mean squares; 3 and 5% of the gap). From each method's conduction edge, 29 levels lay on average 0.57 eV higher in r²SCAN than in the RPA with G₀W₀'s edge, and 0.40 higher in HSE06 (19 and 14% of G₀W₀'s gap). DD-PBE0's and HISS's differed from the RPA's by 2 and 5% of it (root mean squares), though their gaps are 17% wider. Those tests were made before starts that rearrange the film were added at −1. With about twice the starts, that form's energy then stayed within 0.05 eV at 11 of 16 sites, fell at two, by up to 0.7 eV (about half of r²SCAN's gap), and rose at three, by up to 0.5. In cells eight times as large, 20 forms with two electrons trapped beside one H were relaxed again too. Five of the nine whose filled level lay over r²SCAN's conduction edge or within 0.3 eV of it gave them to the band, but none of 11 deeper ones. With their electrons kept, their levels moved by 0.05 eV (root mean square; 3% of r²SCAN's gap). ", "hops": "At 34 sites r²SCAN's search was repeated with twice the effort and another seed. Of their 50 lowest barriers, 37 stayed within 0.05 eV. The rest moved by a median of 24%, and three several-fold, mostly as the defect began in another form. At the full cutoff and with opposite finite differences, 12 hops' r²SCAN prefactors moved by 0.08 of a decade (root mean square; 20%), but the harmonic approximation itself wasn't tested. Converged again in cells eight times as large, in r²SCAN at the lower cutoff, 61 barriers moved by 0.10 eV (root mean square; 12% of their mean), and most where the defect rearranges the film widely. Nine more had saddles whose filled level lay over r²SCAN's conduction edge or within 0.3 eV of it, and at least four of those ionised. Even with their electrons kept at the defect, the nine fell by 25% on average (17% in HSE06 at those structures), and two by over 75%. At the same structures, 31 r²SCAN barriers differed in VASP by 0.05 eV (root mean square; 6%). Against the RPA at the same structures, 36 barriers of defects with H were on average 12% lower in r²SCAN, and 7 to 8% in HSE06 and DD-PBE0, while HISS's scattered by 12%. For 24 of bare vacancies, the root mean square difference was 5% in HSE06 and DD-PBE0, 10% in r²SCAN and 14% in HISS."}, "lab_check": {"levels": "We found no measured thermodynamic level or formation energy of this defect in an amorphous film, so those and their trends with composition are unchecked. In crystalline ZnO, r²SCAN makes H on an O site a shallow donor, as is observed. Five of hydrogen's harmonic wavenumbers in crystalline ZnO and In₂O₃ were 5.3% from measured ones in r²SCAN (root mean square, with the stretches' anharmonicity taken out), which just misses our bar of 5%. This defect's two were 8% low and 5% high. HSE06's gap of amorphous InGaZnO₄ is 21% under measured ones, and DD-PBE0's and HISS's are 8 to 9% over.", "hops": "We found no measured barrier or rate that is known to be this defect's, so these values are unchecked. Models of films' anneals and transistors' drift that were built on like calculations have missed their tests against measurements."}, "density_g/cm³": 5.44, "sites": "24 in 8 cells, each chosen at random, apart from its cell's others", "of_which_are_in_a_lower_form_of_their_cell,_to_which_the_defect_led,_and_needn't_be_typical": 1, "mean_gap_eV": {"r²SCAN": 1.45, "HSE06": 2.63, "DD-PBE0": 3.7, "HISS": 3.53, "HSE06, relaxed": 2.67}, "sites_that_trap_no_further_electrons_in_r²SCAN,_which_alone_searched_them": 0, "other_sites_by_their_stable_charge_at_the_conduction_edge,_before_any_hop": {"r²SCAN": {"+1": 24}, "HSE06": {"+1": 24}, "DD-PBE0": {"+1": 13, "−1": 11}, "HISS": {"+1": 18, "−1": 6}, "HSE06, relaxed": {"+1": 24}}, "the level (+1/−1) from the conduction edge, in eV": {"sites": 24, "mean": {"r²SCAN": 0.67, "HSE06": 0.44, "DD-PBE0": 0.01, "HISS": 0.17, "HSE06, relaxed": 0.41}, "standard_deviation": {"r²SCAN": 0.16, "HSE06": 0.17, "DD-PBE0": 0.17, "HISS": 0.19, "HSE06, relaxed": 0.17}, "least": {"r²SCAN": 0.39, "HSE06": 0.16, "DD-PBE0": -0.27, "HISS": -0.14, "HSE06, relaxed": 0.13}, "most": {"r²SCAN": 1.01, "HSE06": 0.8, "DD-PBE0": 0.37, "HISS": 0.53, "HSE06, relaxed": 0.77}, "HSE06's_mean_by_the_metals": {"Ga2Zn2": "0.30 at 3 sites", "GaZn3": "0.49 at 8 sites"}, "note": "At 7 of those 24 sites it rests on a form that is shallow in r²SCAN, with a filled level over the conduction edge or within 0.3 eV of it, and half or more of such forms ionised in a larger cell."}, "the level (+1/−1) from the conduction edge once each charge has made the most downhill of its lowest few hops, if any, in eV": {"sites": 23, "mean": {"r²SCAN": 0.72, "HSE06": 0.51, "DD-PBE0": 0.07, "HISS": 0.21, "HSE06, relaxed": 0.48}, "standard_deviation": {"r²SCAN": 0.14, "HSE06": 0.14, "DD-PBE0": 0.14, "HISS": 0.16, "HSE06, relaxed": 0.15}, "least": {"r²SCAN": 0.49, "HSE06": 0.25, "DD-PBE0": -0.17, "HISS": -0.07, "HSE06, relaxed": 0.22}, "most": {"r²SCAN": 1.01, "HSE06": 0.8, "DD-PBE0": 0.37, "HISS": 0.53, "HSE06, relaxed": 0.77}, "HSE06's_mean_by_the_metals": {"Ga2Zn2": "0.40 at 3 sites", "GaZn3": "0.52 at 8 sites"}, "note": "At 6 of those 23 sites it rests on a form that is shallow in r²SCAN, with a filled level over the conduction edge or within 0.3 eV of it, and half or more of such forms ionised in a larger cell."}, "the formation energy at charge +1, in eV": {"sites": 24, "mean": {"r²SCAN": 3.29, "HSE06": 3.39, "DD-PBE0": 3.87, "HISS": 3.98, "HSE06, relaxed": 3.41}, "standard_deviation": {"r²SCAN": 0.33, "HSE06": 0.35, "DD-PBE0": 0.36, "HISS": 0.4, "HSE06, relaxed": 0.35}, "least": {"r²SCAN": 2.32, "HSE06": 2.34, "DD-PBE0": 2.79, "HISS": 2.75, "HSE06, relaxed": 2.37}, "most": {"r²SCAN": 3.85, "HSE06": 4.01, "DD-PBE0": 4.5, "HISS": 4.63, "HSE06, relaxed": 4.02}, "HSE06's_mean_by_the_metals": {"Ga2Zn2": "3.59 at 3 sites", "GaZn3": "3.37 at 8 sites"}}, "the formation energy at charge −1, in eV": {"sites": 24, "mean": {"r²SCAN": 4.62, "HSE06": 4.28, "DD-PBE0": 3.9, "HISS": 4.31, "HSE06, relaxed": 4.24}, "standard_deviation": {"r²SCAN": 0.28, "HSE06": 0.29, "DD-PBE0": 0.31, "HISS": 0.37, "HSE06, relaxed": 0.29}, "least": {"r²SCAN": 4.02, "HSE06": 3.61, "DD-PBE0": 3.24, "HISS": 3.64, "HSE06, relaxed": 3.57}, "most": {"r²SCAN": 5.02, "HSE06": 4.78, "DD-PBE0": 4.41, "HISS": 4.91, "HSE06, relaxed": 4.75}, "HSE06's_mean_by_the_metals": {"Ga2Zn2": "4.19 at 3 sites", "GaZn3": "4.35 at 8 sites"}, "note": "At 7 of those 24 sites it rests on a form that is shallow in r²SCAN, with a filled level over the conduction edge or within 0.3 eV of it, and half or more of such forms ionised in a larger cell."}, "the trapped electrons' Kohn–Sham level, where it's the highest filled one, at charge −1, from the conduction edge, in eV": {"sites": 23, "mean": {"r²SCAN": -0.5, "HSE06": -1.2, "DD-PBE0": -2.16, "HISS": -1.76, "HSE06, relaxed": -1.22}, "standard_deviation": {"r²SCAN": 0.37, "HSE06": 0.47, "DD-PBE0": 0.5, "HISS": 0.55, "HSE06, relaxed": 0.42}, "least": {"r²SCAN": -1.16, "HSE06": -1.97, "DD-PBE0": -2.96, "HISS": -2.67, "HSE06, relaxed": -1.94}, "most": {"r²SCAN": 0.23, "HSE06": -0.28, "DD-PBE0": -1.17, "HISS": -0.66, "HSE06, relaxed": -0.42}, "HSE06's_mean_by_the_metals": {"Ga2Zn2": "-1.33 at 3 sites", "GaZn3": "-1.27 at 8 sites"}, "note": "It leaves out any site whose level is buried in the valence band in one of these methods, and so may be too shallow. At 7 of those 23 sites it rests on a form that is shallow in r²SCAN, with a filled level over the conduction edge or within 0.3 eV of it, and half or more of such forms ionised in a larger cell."}, "the energy of filling the same site's vacancy from H₂, from charge 0 to +1, for each H and with electrons at the conduction edge, in eV": {"sites": 22, "mean": {"r²SCAN": -0.55, "HSE06": -0.29, "DD-PBE0": 0.1, "HISS": -0.15, "HSE06, relaxed": -0.26}, "standard_deviation": {"r²SCAN": 0.26, "HSE06": 0.29, "DD-PBE0": 0.3, "HISS": 0.33, "HSE06, relaxed": 0.28}, "least": {"r²SCAN": -1.15, "HSE06": -1.03, "DD-PBE0": -0.71, "HISS": -1.07, "HSE06, relaxed": -0.97}, "most": {"r²SCAN": 0.08, "HSE06": 0.37, "DD-PBE0": 0.79, "HISS": 0.59, "HSE06, relaxed": 0.4}}, "the energy of filling the same site's vacancy from H₂, from charge +2 to +1, for each H and with electrons at the conduction edge, in eV": {"sites": 20, "mean": {"r²SCAN": -0.42, "HSE06": -0.65, "DD-PBE0": -1.12, "HISS": -1.06, "HSE06, relaxed": -0.67}, "standard_deviation": {"r²SCAN": 0.43, "HSE06": 0.46, "DD-PBE0": 0.47, "HISS": 0.54, "HSE06, relaxed": 0.45}, "least": {"r²SCAN": -1.29, "HSE06": -1.57, "DD-PBE0": -2.06, "HISS": -2.08, "HSE06, relaxed": -1.59}, "most": {"r²SCAN": 0.6, "HSE06": 0.37, "DD-PBE0": -0.1, "HISS": 0.0, "HSE06, relaxed": 0.31}}, "the barrier of the lowest hop found at charge +1 (from H on metal to a hydroxyl), in eV": {"sites": 24, "mean": {"r²SCAN": 1.18, "HSE06": 1.26, "DD-PBE0": 1.32, "HISS": 1.51, "HSE06, relaxed": 1.26}, "standard_deviation": {"r²SCAN": 0.29, "HSE06": 0.32, "DD-PBE0": 0.33, "HISS": 0.36, "HSE06, relaxed": 0.32}, "least": {"r²SCAN": 0.58, "HSE06": 0.61, "DD-PBE0": 0.66, "HISS": 0.84, "HSE06, relaxed": 0.63}, "most": {"r²SCAN": 1.72, "HSE06": 1.86, "DD-PBE0": 1.94, "HISS": 2.2, "HSE06, relaxed": 1.85}, "HSE06's_mean_by_the_metals": {"Ga2Zn2": "1.49 at 3 sites", "GaZn3": "1.33 at 8 sites"}}, "log10 of the rate per second of the lowest hop found at charge +1 (from H on metal to a hydroxyl), at 100 °C": {"sites": 23, "mean": {"r²SCAN": -1.6, "HSE06": -2.8, "DD-PBE0": -3.6, "HISS": -6.1, "HSE06, relaxed": -2.8}, "standard_deviation": {"r²SCAN": 3.9, "HSE06": 4.2, "DD-PBE0": 4.3, "HISS": 4.7, "HSE06, relaxed": 4.1}}, "log10 of the rate per second of the lowest hop found at charge +1 (from H on metal to a hydroxyl), at 250 °C": {"sites": 23, "mean": {"r²SCAN": 2.5, "HSE06": 1.7, "DD-PBE0": 1.1, "HISS": -0.7, "HSE06, relaxed": 1.7}, "standard_deviation": {"r²SCAN": 2.7, "HSE06": 3.0, "DD-PBE0": 3.0, "HISS": 3.3, "HSE06, relaxed": 2.9}}, "log10 of the rate per second of the lowest hop found at charge +1 (from H on metal to a hydroxyl), at 400 °C": {"sites": 23, "mean": {"r²SCAN": 4.9, "HSE06": 4.2, "DD-PBE0": 3.8, "HISS": 2.4, "HSE06, relaxed": 4.2}, "standard_deviation": {"r²SCAN": 2.1, "HSE06": 2.3, "DD-PBE0": 2.4, "HISS": 2.6, "HSE06, relaxed": 2.3}}, "the barrier of the lowest hop found at charge +1 (H moves among the metals), in eV": {"sites": 17, "mean": {"r²SCAN": 1.44, "HSE06": 1.48, "DD-PBE0": 1.49, "HISS": 1.53, "HSE06, relaxed": 1.48}, "standard_deviation": {"r²SCAN": 0.55, "HSE06": 0.57, "DD-PBE0": 0.58, "HISS": 0.64, "HSE06, relaxed": 0.57}, "least": {"r²SCAN": 0.47, "HSE06": 0.44, "DD-PBE0": 0.45, "HISS": 0.45, "HSE06, relaxed": 0.45}, "most": {"r²SCAN": 2.58, "HSE06": 2.63, "DD-PBE0": 2.65, "HISS": 2.73, "HSE06, relaxed": 2.63}}, "log10 of the rate per second of the lowest hop found at charge +1 (H moves among the metals), at 100 °C": {"sites": 17, "mean": {"r²SCAN": -6.5, "HSE06": -7.0, "DD-PBE0": -7.1, "HISS": -7.8, "HSE06, relaxed": -7.0}, "standard_deviation": {"r²SCAN": 7.3, "HSE06": 7.5, "DD-PBE0": 7.6, "HISS": 8.3, "HSE06, relaxed": 7.5}}, "log10 of the rate per second of the lowest hop found at charge +1 (H moves among the metals), at 250 °C": {"sites": 17, "mean": {"r²SCAN": -0.9, "HSE06": -1.3, "DD-PBE0": -1.4, "HISS": -1.8, "HSE06, relaxed": -1.3}, "standard_deviation": {"r²SCAN": 5.2, "HSE06": 5.3, "DD-PBE0": 5.4, "HISS": 5.9, "HSE06, relaxed": 5.3}}, "log10 of the rate per second of the lowest hop found at charge +1 (H moves among the metals), at 400 °C": {"sites": 17, "mean": {"r²SCAN": 2.2, "HSE06": 1.9, "DD-PBE0": 1.9, "HISS": 1.5, "HSE06, relaxed": 1.9}, "standard_deviation": {"r²SCAN": 4.0, "HSE06": 4.1, "DD-PBE0": 4.2, "HISS": 4.5, "HSE06, relaxed": 4.1}}}